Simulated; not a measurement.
{"material": "amorphous SiO₂/largely crystalline HfO₂ with an oxide layer of 75% Sr and 25% Mg", "family": "dipole layers between amorphous silica and largely crystalline hafnia", "design": {"dopant": "Mg", "codopant": "Sr", "share": 75}, "added_cations_1e14_per_cm2": {"Mg": 1.81, "Sr": 5.44}, "method": "Learned potentials made this structure. NEP89 quenched the two films, and PET-MAD relaxed them, and then, with every mass set to 25 u, melted the middle of the stack at 5000 K, held it at 3200 K for 4.5 ps, cooled it to 1400 K in 9 ps and then to 100 K, and relaxed it. r²SCAN at 500 eV (PAW, Γ point, dipole correction) then relaxed it for up to 12 steps, towards 0.12 eV/Å. Atoms tagged 0 stayed where the potentials put them, and those tagged 2 moved as one body. The undoped stacks' and crystalline oxides' values were calculated beforehand in the DFT code, with the same PAW files. A threshold shift is the vacuum step of a blank, which is the same stack with a layer of HfO₂, less this stack's.", "check_against_measurements": "This method missed its check: for six elements, differences between mean shifts were 0.32 V off, where 0.25 was allowed and predicting no change gives 0.44. That supports a large change's direction, and not its size. The other quantities are unchecked. Measured with Sr alone, in other stacks: the most negative of five caps of unknown dose (Kirsch et al., Applied Physics Letters, 2008), whose shifts were 0.25 to 0.6 V in size (Sivasubramani et al., VLSI Symposium 2007).", "limits": "There is no silicon channel, gate metal or fixed charge, and the layer was put at the interface by hand. The potentials have no explicit long-range electrostatics. PET-MAD's energies favour large dipoles more than r²SCAN's do, so it probably exaggerates differences between layers. The slab's free faces can set its gap. The melt's height is fixed by an assumed volume for each oxide, which the added thickness mostly repeats.", "note": "This is one small glass. Its step scatters from glass to glass by 0.6 to 1.2 V, depending on the layer, so only the mean of many is a prediction. A state's shares are as the DFT code divides it among the atoms, and another division would give other shares.", "zero_of_the_shifts": "The blank only adds HfO₂ to HfO₂, which should shift nothing, yet its vacuum step lies 0.26 ± 0.05 V from that of the stack with no layer, for an unknown cause. So the zero of these shifts is unsure by about that much, and those from the blank were mostly more negative than the measured ones.", "threshold_shift_of_all_cells_V": {"mean": -1.016, "standard_error": 0.078, "cells": 127, "mean_from_the_stack_with_no_layer": -0.744}, "r2SCAN": {"vacuum_step_hafnia_less_silica_eV": -0.754, "slab_gap_eV": 4.554, "highest_filled_state_shares": {"O": 0.95, "Si": 0.0, "Hf": 0.04, "Sr": 0.01, "Mg": 0.0}, "lowest_empty_state_shares": {"O": 0.65, "Si": 0.11, "Hf": 0.07, "Sr": 0.16, "Mg": 0.01}, "threshold_shift_V": -0.013, "largest_force_left_eV_per_angstrom": 0.069, "dopants": {"Mg": {"effective_coordination_number": 4.72, "oxygen_bond_angstrom": 2.047, "share_of_its_oxygens_on_Si": 0.5, "share_of_its_oxygens_on_Hf": 0.6}, "Sr": {"effective_coordination_number": 5.84, "oxygen_bond_angstrom": 2.572, "share_of_its_oxygens_on_Si": 0.44, "share_of_its_oxygens_on_Hf": 0.63}}, "Si_O_Si_bridges": 45, "oxygens_on_one_Si": 7, "O_O_bonds": 0}, "structure_from_the_learned_potentials": {"cell_angstrom": [10.5, 10.5, 29.0], "elements": "O Si Si O O Si Si O O Si O O O O O O Si Si O O O O O Si O O O O O Si O O Si Si Si O O O O O Si O Si O O Si O Si O O O O O O Si Si Si O Si O Si O O O O O Si Si Si O O O O O Hf O O O O O Hf O Hf O Hf O O O O Hf O O O O O Hf O Hf Hf O Hf O O Hf Hf O O O O Hf O O Hf O O Hf Hf O Hf Hf O Hf Hf O O O Hf O O O O Hf O Hf O O Hf Hf O O O O O O Sr O Mg O Sr Sr Sr Sr O O O O Mg O Sr O", "tags": "1000100101101101111100110000111110100111001011001001100111001011001001112222122121212212112222211222212112121122122112121111112121122112221111111111111111111111", "positions_angstrom": [[0.183, 3.228, 10.59], [0.858, 0.258, 6.67], [0.683, 7.931, 6.322], [0.767, 7.976, 7.953], [3.874, 2.14, 13.148], [5.648, 7.048, 6.577], [1.409, 3.101, 6.735], [4.776, 9.18, 11.411], [6.904, 7.275, 5.525], [3.28, 1.708, 11.712], [0.164, 9.392, 12.715], [8.52, 2.298, 8.198], [4.251, 0.969, 10.664], [6.272, 0.404, 12.276], [2.857, 6.079, 8.042], [2.076, 0.573, 12.015], [3.92, 7.896, 11.726], [5.645, 0.109, 10.684], [9.646, 7.381, 11.265], [1.904, 8.157, 9.905], [10.346, 3.455, 6.477], [1.143, 9.414, 5.788], [10.075, 1.542, 15.514], [9.749, 8.982, 11.412], [4.306, 6.373, 5.921], [8.108, 4.556, 6.976], [7.948, 8.412, 7.609], [8.141, 2.042, 5.725], [8.324, 9.59, 11.696], [7.532, 2.498, 9.543], [9.098, 5.005, 11.834], [2.637, 8.455, 12.633], [6.33, 7.066, 13.03], [8.178, 8.204, 5.989], [7.403, 9.98, 12.948], [1.36, 10.481, 8.193], [1.685, 6.778, 5.794], [2.694, 2.968, 10.836], [6.272, 9.471, 9.584], [1.829, 10.125, 14.528], [8.206, 0.493, 6.278], [6.148, 6.028, 7.725], [9.526, 3.417, 11.686], [6.993, 0.261, 7.373], [4.728, 6.997, 12.858], [1.758, 9.797, 12.937], [1.627, 2.932, 8.322], [8.802, 3.104, 6.801], [10.255, 9.651, 10.046], [5.395, 8.51, 7.306], [6.852, 3.969, 9.227], [8.298, 2.643, 11.002], [3.697, 6.742, 10.592], [9.749, 0.4, 6.792], [2.838, 5.842, 6.448], [1.576, 3.602, 9.861], [8.518, 6.244, 10.943], [7.133, 6.683, 11.67], [6.639, 9.308, 8.042], [1.596, 1.596, 6.102], [9.465, 2.922, 14.839], [2.412, 4.269, 6.162], [6.69, 8.59, 13.493], [6.508, 1.345, 9.854], [9.667, 7.594, 5.799], [8.064, 9.692, 5.283], [2.458, 6.588, 9.549], [0.899, 9.18, 9.044], [7.376, 5.182, 8.294], [8.342, 6.017, 9.354], [9.935, 2.991, 13.209], [1.591, 5.257, 9.972], [4.609, 6.546, 21.905], [4.279, 8.295, 23.716], [3.131, 10.046, 23.29], [7.088, 4.796, 23.67], [8.495, 4.889, 19.455], [9.532, 8.299, 23.713], [7.131, 10.049, 21.71], [8.72, 2.87, 17.904], [0.467, 1.296, 22.184], [8.751, 10.263, 17.784], [5.724, 4.795, 22.192], [8.546, 1.262, 19.861], [3.134, 3.045, 23.288], [1.836, 4.801, 23.666], [4.764, 4.91, 16.196], [7.137, 6.54, 21.708], [3.308, 7.431, 18.604], [7.419, 10.051, 19.612], [4.607, 3.046, 21.897], [4.605, 10.048, 21.906], [9.858, 6.549, 21.9], [1.834, 1.296, 23.656], [9.531, 4.801, 23.716], [2.002, 10.175, 19.563], [1.049, 0.031, 17.791], [8.387, 6.546, 23.293], [5.722, 1.298, 22.195], [9.529, 1.292, 23.712], [8.385, 3.047, 23.298], [6.043, 2.937, 18.071], [1.881, 3.05, 21.704], [2.108, 3.124, 19.548], [4.765, 4.563, 18.138], [7.137, 3.046, 21.712], [3.202, 1.372, 19.85], [9.857, 3.05, 21.908], [0.675, 1.284, 20.049], [10.002, 1.313, 18.355], [9.851, 10.046, 21.895], [7.09, 8.296, 23.662], [9.943, 4.716, 17.923], [1.881, 10.043, 21.703], [1.886, 6.545, 21.704], [7.412, 3.027, 19.58], [7.196, 6.466, 19.612], [4.276, 1.3, 23.716], [4.987, 8.426, 17.984], [3.133, 6.545, 23.291], [3.217, 4.861, 19.498], [4.654, 1.256, 18.348], [1.864, 6.486, 19.535], [8.717, 6.162, 17.093], [0.659, 4.72, 19.997], [6.119, 10.231, 18.108], [0.472, 4.8, 22.189], [6.701, 6.072, 14.242], [1.838, 8.298, 23.66], [7.857, 3.091, 14.85], [1.031, 8.363, 20.008], [8.385, 10.045, 23.292], [7.088, 1.3, 23.671], [8.692, 8.208, 17.176], [5.956, 8.325, 20.031], [4.278, 4.792, 23.711], [0.471, 8.3, 22.185], [5.72, 8.297, 22.192], [9.972, 8.402, 15.637], [6.0, 1.31, 20.067], [5.994, 4.705, 20.037], [3.441, 2.934, 17.901], [0.789, 2.983, 17.985], [3.592, 9.928, 18.311], [1.881, 8.299, 16.598], [5.844, 6.431, 18.09], [5.732, 6.637, 15.94], [10.172, 4.168, 15.666], [7.282, 1.196, 16.301], [2.129, 1.946, 15.981], [5.524, 3.632, 14.298], [4.559, 9.977, 14.462], [0.824, 6.246, 17.826], [8.146, 0.065, 14.219], [8.372, 8.132, 19.246], [4.683, 1.148, 16.223], [10.038, 10.179, 14.741], [4.317, 8.137, 16.102], [9.147, 6.076, 14.644], [6.894, 8.251, 16.53]]}, "structure_after_r2SCAN": {"cell_angstrom": [10.5, 10.5, 29.0], "elements": "O Si Si O O Si Si O O Si O O O O O O Si Si O O O O O Si O O O O O Si O O Si Si Si O O O O O Si O Si O O Si O Si O O O O O O Si Si Si O Si O Si O O O O O Si Si Si O O O O O Hf O O O O O Hf O Hf O Hf O O O O Hf O O O O O Hf O Hf Hf O Hf O O Hf Hf O O O O Hf O O Hf O O Hf Hf O Hf Hf O Hf Hf O O O Hf O O O O Hf O Hf O O Hf Hf O O O O O O Sr O Mg O Sr Sr Sr Sr O O O O Mg O Sr O", "tags": "1000100101101101111100110000111110100111001011001001100111001011001001112222122121212212112222211222212112121122122112121111112121122112221111111111111111111111", "positions_angstrom": [[0.07, 3.262, 10.383], [0.858, 0.258, 6.67], [0.683, 7.931, 6.322], [0.767, 7.976, 7.953], [3.663, 2.004, 13.073], [5.648, 7.048, 6.577], [1.409, 3.101, 6.735], [4.662, 9.245, 11.361], [6.904, 7.275, 5.525], [3.163, 1.641, 11.588], [0.133, 9.341, 12.55], [8.52, 2.298, 8.198], [4.236, 1.034, 10.561], [6.262, 0.39, 12.2], [2.857, 6.079, 8.042], [2.016, 0.432, 11.72], [3.909, 7.881, 11.633], [5.602, 0.13, 10.621], [9.654, 7.318, 11.214], [1.875, 8.155, 9.919], [10.346, 3.455, 6.477], [1.143, 9.414, 5.788], [10.125, 1.482, 15.314], [9.696, 8.928, 11.29], [4.306, 6.373, 5.921], [8.108, 4.556, 6.976], [7.948, 8.412, 7.609], [8.141, 2.042, 5.725], [8.26, 9.529, 11.483], [7.512, 2.484, 9.514], [9.05, 4.947, 11.758], [2.598, 8.352, 12.542], [6.364, 7.007, 12.806], [8.178, 8.204, 5.989], [7.422, 9.92, 12.785], [1.36, 10.481, 8.193], [1.685, 6.778, 5.794], [2.581, 2.961, 10.823], [6.234, 9.464, 9.572], [1.824, 10.129, 14.292], [8.206, 0.493, 6.278], [6.148, 6.028, 7.725], [9.511, 3.367, 11.573], [6.993, 0.261, 7.373], [4.757, 6.977, 12.71], [1.722, 9.72, 12.736], [1.627, 2.932, 8.322], [8.802, 3.104, 6.801], [10.171, 9.62, 9.93], [5.395, 8.51, 7.306], [6.852, 3.969, 9.227], [8.254, 2.572, 10.981], [3.728, 6.747, 10.48], [9.749, 0.4, 6.792], [2.838, 5.842, 6.448], [1.524, 3.628, 9.816], [8.537, 6.196, 10.839], [7.097, 6.669, 11.396], [6.639, 9.308, 8.042], [1.596, 1.596, 6.102], [9.551, 2.856, 14.605], [2.412, 4.269, 6.162], [6.723, 8.521, 13.287], [6.468, 1.344, 9.78], [9.667, 7.594, 5.799], [8.064, 9.692, 5.283], [2.434, 6.594, 9.524], [0.899, 9.18, 9.044], [7.376, 5.182, 8.294], [8.444, 5.977, 9.249], [10.091, 2.885, 13.003], [1.566, 5.275, 9.966], [4.692, 6.407, 21.382], [4.362, 8.157, 23.193], [3.213, 9.907, 22.767], [7.17, 4.657, 23.147], [8.588, 4.723, 19.103], [9.615, 8.16, 23.19], [7.213, 9.911, 21.187], [8.814, 2.793, 17.446], [0.549, 1.157, 21.66], [8.818, 10.136, 17.269], [5.806, 4.656, 21.668], [8.629, 1.131, 19.329], [3.216, 2.907, 22.764], [1.918, 4.663, 23.143], [4.77, 4.767, 15.738], [7.219, 6.401, 21.185], [3.368, 7.36, 18.153], [7.51, 9.932, 19.115], [4.689, 2.907, 21.374], [4.688, 9.91, 21.382], [9.94, 6.411, 21.377], [1.917, 1.157, 23.133], [9.614, 4.663, 23.193], [2.065, 10.021, 19.034], [1.08, -0.179, 17.294], [8.469, 6.408, 22.77], [5.804, 1.16, 21.672], [9.612, 1.153, 23.188], [8.467, 2.908, 22.775], [6.131, 2.818, 17.582], [1.964, 2.911, 21.181], [2.193, 2.974, 19.052], [4.836, 4.425, 17.688], [7.219, 2.908, 21.189], [3.272, 1.221, 19.361], [9.94, 2.911, 21.385], [0.758, 1.139, 19.52], [10.104, 1.192, 17.809], [9.934, 9.908, 21.372], [7.173, 8.157, 23.139], [10.048, 4.585, 17.575], [1.964, 9.904, 21.18], [1.968, 6.407, 21.18], [7.5, 2.902, 19.093], [7.317, 6.317, 19.073], [4.358, 1.162, 23.193], [5.08, 8.317, 17.534], [3.216, 6.406, 22.768], [3.28, 4.737, 19.006], [4.726, 1.131, 17.889], [1.948, 6.37, 19.035], [8.727, 6.039, 16.853], [0.728, 4.586, 19.477], [6.194, 10.124, 17.615], [0.555, 4.662, 21.666], [6.797, 5.95, 13.924], [1.92, 8.159, 23.137], [7.955, 3.033, 14.514], [1.077, 8.227, 19.504], [8.467, 9.907, 22.769], [7.17, 1.162, 23.148], [8.786, 8.092, 16.792], [6.037, 8.19, 19.507], [4.36, 4.653, 23.188], [0.553, 8.161, 21.662], [5.802, 8.159, 21.668], [10.064, 8.21, 15.246], [6.074, 1.184, 19.565], [6.071, 4.578, 19.525], [3.526, 2.797, 17.439], [0.898, 2.852, 17.497], [3.667, 9.826, 17.774], [1.983, 8.095, 16.104], [5.868, 6.281, 17.624], [5.771, 6.483, 15.559], [10.27, 4.118, 15.356], [7.324, 1.136, 15.93], [2.313, 2.017, 15.414], [5.598, 3.438, 13.963], [4.549, 9.901, 14.141], [0.921, 6.12, 17.325], [8.261, -0.026, 13.994], [8.476, 8.037, 18.848], [4.812, 1.129, 15.742], [10.125, 10.098, 14.605], [4.405, 8.001, 15.656], [9.233, 5.989, 14.343], [6.987, 8.083, 16.177]]}, "run_times": ["melt and quench of 2 cells with the learned potential PET-MAD, 64 runs (160 atoms): 2,063 to 6,401 s each on 4 vCPUs (AMD EPYC, Intel Xeon).", "r²SCAN relaxation, 127 runs (160 atoms): 87 to 799 s each on 16 vCPUs (AMD EPYC, Intel Xeon).", "HSE06 single point, 4 runs (160 atoms): 402 to 529 s each on 16 vCPUs (AMD EPYC)."]}